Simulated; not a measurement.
{"material": "amorphous Hf₅₆Al₂₄Y₂₀ oxynitride with 17% N", "nominal_atomic_percent": {"Al": 9.09, "Hf": 21.21, "N": 10.56, "O": 51.57, "Y": 7.57}, "how_its_cells_were_made": "The learned potential PET-MAD-S 1.6 cooled 6 melts of about 100 atoms (starting temperature 4400 to 4500 K) at 97 to 99 K/ps, with its pressure corrected to DFT's, to 45% of their starting temperature, and then to 300 K in a few ps. VASP, in r²SCAN+rVV10 without spin, then relaxed each glass's atoms and volume at 0 K. Springs kept the hot anions from pairing. So fast a quench leaves more disorder than a real glass has, and the composition may really crystallise or unmix.", "cell": "Number 3 of 6. One cell's values scatter about the glass's.", "atoms_in_the_cell": {"Al": 9, "Hf": 21, "N": 11, "O": 51, "Y": 8}, "structure": {"method": "A learned potential's quench, last relaxed in r²SCAN+rVV10 by our DFT code.", "cubic_cell_side_angstrom": 10.791, "positions_angstrom": {"Al": [[7.9, 4.14, 7.74], [1.35, 7.62, 4.88], [1.9, 3.97, 0.65], [10.18, 3.62, 10.03], [8.17, 6.57, 3.3], [5.23, 8.85, 8.75], [8.35, 9.1, 8.63], [3.89, 7.64, 6.44], [6.36, 0.93, 9.63]], "Hf": [[2.95, 8.63, 0.22], [0.98, 8.88, 8.06], [5.03, 7.23, 3.49], [10.59, 5.24, 2.52], [2.79, 4.82, 3.62], [1.52, 0.86, 10.34], [9.66, 6.37, 8.15], [4.18, 10.16, 5.21], [6.13, 8.86, 0.93], [4.76, 3.28, 9.54], [3.66, 0.48, 8.08], [9.09, 0.51, 10.6], [7.76, 3.13, 1.17], [1.45, 10.09, 2.59], [10.63, 2.06, 2.15], [2.01, 1.94, 4.78], [1.96, 5.75, 8.79], [7.1, 7.51, 6.1], [4.33, 5.89, 0.71], [9.81, 9.27, 5.41], [6.17, 4.26, 3.61]], "N": [[5.37, 1.59, 8.2], [2.26, 9.94, 9.28], [8.98, 4.68, 9.11], [8.71, 1.41, 1.82], [5.16, 7.62, 10.18], [4.27, 9.46, 7.26], [4.17, 8.03, 1.82], [10.52, 1.75, 9.62], [4.67, 5.3, 2.71], [9.84, 3.79, 1.11], [1.77, 5.25, 1.91]], "O": [[7.98, 5.85, 7.0], [3.15, 0.95, 6.2], [8.49, 7.47, 9.54], [8.61, 0.16, 5.41], [0.1, 0.09, 1.08], [3.26, 2.81, 3.34], [3.03, 0.12, 3.68], [8.49, 2.83, 6.79], [5.3, 6.67, 7.11], [6.18, 4.16, 8.14], [7.75, 2.03, 10.21], [3.59, 4.0, 0.29], [2.49, 3.86, 5.5], [8.9, 8.4, 7.06], [9.49, 6.87, 2.01], [10.04, 9.66, 9.31], [5.76, 0.5, 4.79], [3.86, 6.2, 5.03], [1.61, 2.27, 1.09], [7.88, 0.07, 8.78], [6.79, 7.55, 2.35], [2.89, 8.48, 5.07], [1.01, 4.36, 9.98], [3.51, 4.55, 8.42], [6.38, 2.45, 2.67], [8.38, 8.08, 4.51], [2.93, 1.9, 9.39], [5.49, 10.16, 9.96], [1.17, 5.99, 4.32], [5.52, 8.49, 5.08], [0.45, 8.87, 3.93], [2.55, 7.34, 7.61], [2.83, 10.63, 1.06], [5.88, 4.83, 10.66], [0.45, 3.41, 3.58], [0.29, 10.28, 6.77], [0.5, 2.28, 6.1], [2.71, 6.66, 10.44], [0.44, 5.29, 7.48], [0.37, 7.28, 9.26], [5.78, 10.45, 2.08], [5.39, 1.91, 0.11], [6.76, 8.49, 7.99], [1.25, 8.5, 1.23], [0.32, 7.78, 6.29], [0.58, 0.83, 3.62], [5.89, 3.39, 5.4], [8.13, 9.53, 0.57], [9.38, 5.42, 4.2], [6.69, 6.12, 4.51], [7.61, 4.83, 2.38]], "Y": [[4.3, 1.38, 1.96], [7.39, 0.35, 3.3], [0.03, 4.38, 5.57], [9.99, 8.16, 0.37], [4.48, 4.62, 6.51], [6.69, 1.6, 6.4], [6.6, 6.24, 9.13], [9.97, 1.26, 7.37]]}}, "density": {"method": "The volume that VASP's r²SCAN+rVV10 gave after the learned potential's quench.", "known_error": "It was 4% from the measured density (root mean square) in 45 oxide glasses and dense films.", "g_per_cm3": 7.5}, "thermal_conductivity": {"method": "Calculated by the harmonic theory of Allen and Feldman, in r²SCAN+rVV10 without spin, by our plane-wave PAW DFT code. That relaxed the cell's atoms again at its volume, to 0.003 eV/Å, and found its force constants by perturbation theory, at 500 eV and Γ. They were interpolated to 4×4×4 wavevectors, with the long-ranged forces of the Born charges. A mode's diffusivity sums its couplings to the others by the heat flux, and we gave that sum's delta function a Gaussian's standard deviation of 1.2 meV, which is four spacings of the lower half of the modes. The modes have Bose–Einstein statistics, and the structure is frozen at every temperature. Anharmonicity, the long free paths of sound waves, any electrons' heat and a film's interfaces are left out.", "known_error": "It usually reads low, and it failed its check on films. For about 55 bulk oxide glasses at room temperature, it gave a median 0.8 of the measured value, and 0.65 to 1.1 for eight in ten. About a quarter of those were measured as diffusivities, which we multiplied by our own heat capacities. For 19 oxide and nitride films the median was 0.8 too, but that range was 0.5 to 1.6, and it predicted the changes between one laboratory's films no better than assuming none. In–Zn and In–Ga–Zn oxides read 0.45 to 0.75, and no oxide of Hf or Zr could be checked. Other temperatures are nearly unchecked, and the cold values can be much lower still, as Si₃N₄'s was at 100 K.", "at_300_k_w_per_m_k": 0.794, "along_x_y_and_z_at_300_k_w_per_m_k": [0.843, 0.77, 0.768], "by_temperature_w_per_m_k": {"100 K": 0.379, "150 K": 0.528, "200 K": 0.644, "250 K": 0.731, "300 K": 0.794, "400 K": 0.873, "500 K": 0.918, "600 K": 0.945}}, "dielectric_response": {"method": "Perturbation theory in r²SCAN+rVV10 by our DFT code, on a shifted 2×2×2 mesh, with the ions' part from the harmonic modes at Γ. One soft mode can dominate that part in a cell.", "known_error": "These weren't themselves checked against measurements. In 356 oxide cells both constants were a median 2% above those of a method in VASP, whose static constant erred by about 25% against measured oxides. That one was 1.6 to 1.8 times too high for five of nine films with much La or Zr, and only 0.4 to 0.6 of the four highest measured constants, those of Nb₂O₅, SrTa₂O₆, LaLuO₃ and a bismuth borate.", "electronic_dielectric_constant": 4.41, "static_dielectric_constant": 18.3, "mean_born_charges_e": {"Al": 2.93, "Hf": 4.69, "N": -2.92, "O": -2.43, "Y": 3.92}}, "run_times": ["r²SCAN+rVV10 relaxation, perturbation theory with a field and Allen–Feldman sums in our DFT code (100 atoms): 717 s on 16 vCPUs (AMD EPYC)."]}